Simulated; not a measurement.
{"formula": "Ti4CuAlN2", "space_group": "P-6m2", "property": "orbital make-up of the electronic states", "method": {"name": "r²SCAN, with Löwdin's projections of the states", "program": "our DFT code", "known_error": "In our tests on 61 crystals, our DFT code and VASP agreed within 0.05 eV on a centre and 1 point on a share nine times in ten, but another choice of orbitals often changes a share by 10 to 60% of itself, and typically moves a centre by 0.1 eV, or by 0.3 for an early metal's d and 0.7 for a metal's p."}, "notes": ["Our DFT code projects the states on free atoms' orbitals, made orthogonal by Löwdin's method, and our own script averages over energy, so counts and shares are approximate.", "A shell's centre is the mean energy of the middle 80% of its filled states, over all its element's atoms, and its marks are the means around their 10% and 90% points. Its count includes its share of the bonds, so a formally empty shell has one too.", "What a shell has below the lowest energy that is counted, as in the 2s bands of N, O and F, is left out, so its count can be short.", "Energies are from the Fermi level, and states are counted down to −12 eV. A shell may have gaps between its marks, so its centre is a mean and needn't be a level. Weight in a distant band can pull a mark far out, and the centre too.", "Densities of states are of both spins, and are converged to about 5%, except beside narrow peaks and in dips. Those at the Fermi level are averaged over about 0.1 eV, so beside a steep edge they take in its tail.", "The rest of the states lies in shells that aren't named, such as most elements' outer s, or in no orbital, as between the atoms. Most metals' empty p shells aren't projected on, so their neighbours' counts and shares take in part of that weight."], "structure": {"cell": {"a": 2.973, "c": 13.288}, "sites": [["Ti", "2g", 0, 0, 0.3317], ["Ti", "2h", "1/3", "2/3", 0.1567], ["Cu", "1a", 0, 0, 0], ["Al", "1d", "1/3", "2/3", 0.5], ["N", "2i", "2/3", "1/3", 0.2436]], "relaxed_in": "r²SCAN", "starting_structure": "a calculated one from the Open Quantum Materials Database"}, "values": {"filled_shells": {"Ti 3d": {"electrons_per_atom": 2.7, "centre_eV": -2.38, "lower_mark_eV": -5.9, "upper_mark_eV": -0.3}, "Cu 3d": {"electrons_per_atom": 9.7, "centre_eV": -3.05, "lower_mark_eV": -3.6, "upper_mark_eV": -2.2}, "Al 3p": {"electrons_per_atom": 2.4, "centre_eV": -2.87, "lower_mark_eV": -6.7, "upper_mark_eV": -1.0}, "N 2p": {"electrons_per_atom": 4.1, "centre_eV": -5.49, "lower_mark_eV": -6.7, "upper_mark_eV": -4.3}}, "states_at_the_fermi_level_per_eV_per_atom": 0.53, "mean_states_per_eV_per_atom_in_ranges_from_the_fermi_level": {"−1.5 to 0 eV": 0.64, "−0.3 to 0 eV": 0.6, "0 to 0.3 eV": 0.39, "0 to 1.5 eV": 0.55}, "shares_at_the_fermi_level_percent": {"Ti 3d": 77, "Cu 3d": 5, "Al 3p": 3, "N 2p": 3, "the rest": 13}, "states_at_the_fermi_level_per_eV_per_atom_of_its_element": {"Ti 3d": 0.81, "Cu 3d": 0.21, "Al 3p": 0.12, "N 2p": 0.053}}, "ground_state": {"method": "r²SCAN", "program": "our DFT code", "energy_above_hull_meV_per_atom": 65, "magnetic_order": "none"}, "notes_on_the_results": {"notes": ["Within 1.5 eV of the Fermi level the density of states, per eV and atom and averaged over about 0.1 eV, is highest (0.90) at −1.30 eV. It stays above half of that from −1.63 to −0.83 eV, which reaches beyond those 1.5 eV. Within 1.5 eV of the Fermi level it is lowest (0.31) at +0.25 eV."]}, "run_times": {"this_property": ["Our DFT code, r²SCAN single point with density of states (8 atoms, 588 k-points, 3,125-point k-mesh for the density of states): 55 s on 4 vCPUs (AMD EPYC)."]}}